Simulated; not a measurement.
{"formula": "SrPd2Al10", "space_group": "Cmcm", "property": "electric field gradients and quadrupole couplings", "method": {"name": "r²SCAN", "program": "our DFT code", "known_error": "In our tests on 74 crystals, 83 quadrupole couplings of various elements lay typically 10% from the measured ones, and within 25% four times in five, though small ones can be far off."}, "notes": ["The gradients are for atoms at rest. Vzz is the tensor's principal value of largest size. A coupling is the size of eQVzz/h, for the isotope's tabulated quadrupole moment Q (Stone, IAEA, INDC(NDS)-0833, 2021). A site's number counts its element's sites in the structure's order.", "The gradient at Pd is what is left of large parts that cancel. In our repeats of gradients over 0.3 × 10²¹ V/m² that passed our other checks, our DFT code's and VASP's sizes differed by over a quarter at 3 of 36 sites of Pd and 12 of 55 of Pt."], "caution": "Some of these results are doubtful; see the notes after them.", "structure": {"cell": {"a": 9.164, "b": 10.411, "c": 9.296}, "sites": [["Sr", "4c", 0, 0.1228, 0.25], ["Pd", "8d", 0.25, 0.25, 0], ["Al", "8e", 0.2232, 0, 0], ["Al", "8f", 0, 0.1632, 0.6044], ["Al", "8f", 0, 0.3864, 0.0615], ["Al", "8g", 0.143, 0.6211, 0.25], ["Al", "8g", 0.2352, 0.3699, 0.25]], "relaxed_in": "r²SCAN", "starting_structure": "a calculated one from the Alexandria database"}, "values": {"sites": {"Sr": {"Vzz_1e21_V_per_m2": -0.86, "asymmetry": 0.4, "isotope": "87Sr", "quadrupole_coupling_size_MHz": 6.36, "highest_NQR_line_MHz": 1.05}, "Pd": {"Vzz_1e21_V_per_m2": 1.57, "asymmetry": 0.83, "isotope": "105Pd", "quadrupole_coupling_size_MHz": 25.1, "highest_NQR_line_MHz": 6.81}, "Al1": {"Vzz_1e21_V_per_m2": -1.65, "asymmetry": 0.25, "Vzz_axis": "along b (towards a neighbouring Pd)", "isotope": "27Al", "quadrupole_coupling_size_MHz": 5.85, "highest_NQR_line_MHz": 1.73}, "Al2": {"Vzz_1e21_V_per_m2": 1.31, "asymmetry": 0.64, "Vzz_axis": "at 86° to its shortest bond (to Pd)", "isotope": "27Al", "quadrupole_coupling_size_MHz": 4.63, "highest_NQR_line_MHz": 1.3}, "Al3": {"Vzz_1e21_V_per_m2": 1.63, "asymmetry": 0.55, "Vzz_axis": "at 83° to its shortest bond (to Al)", "isotope": "27Al", "quadrupole_coupling_size_MHz": 5.78, "highest_NQR_line_MHz": 1.65}, "Al4": {"Vzz_1e21_V_per_m2": -1.39, "asymmetry": 0.68, "Vzz_axis": "at 14° to its shortest bond (to Al)", "isotope": "27Al", "quadrupole_coupling_size_MHz": 4.93, "highest_NQR_line_MHz": 1.37}, "Al5": {"Vzz_1e21_V_per_m2": 1.16, "asymmetry": 0.07, "Vzz_axis": "along a", "isotope": "27Al", "quadrupole_coupling_size_MHz": 4.1, "highest_NQR_line_MHz": 1.23}}}, "ground_state": {"method": "r²SCAN", "program": "our DFT code", "energy_above_hull_meV_per_atom": 31, "magnetic_order": "none"}, "notes_on_the_results": {"notes": ["By Löwdin's projections, Al1's p orbital along the axis of Vzz holds 0.78 electrons, and the two across it 0.67 each on average; Al3's p orbital along the axis of Vzz holds 0.65 electrons, and the two across it 0.73 each on average; Al4's p orbital along the axis of Vzz holds 0.73 electrons, and the two across it 0.68 each on average. These counts move charge from anions to cations, so they compare only between sites with like neighbours, and to about 0.03 electron. In our tests an imbalance of under 0.2 electron followed the gradient poorly.", "At Sr and Pd, a coarser mesh of k-points may change the gradient by up to a quarter, or by 0.04 × 10²¹ V/m² where it is small.", "Where the asymmetry is near 1, Vzz's sign and axis say little."]}, "run_times": {"this_property": ["Our DFT code, r²SCAN single point with electric field gradients, 2 runs (26 atoms): 10 s (216 k-points) and 10 s (128 k-points) on 16 vCPUs (AMD EPYC).", "Our DFT code, r²SCAN single point (26 atoms, 192 k-points): 19 s on 16 vCPUs (AMD EPYC).", "Together these used 10 vCPU-minutes."]}}